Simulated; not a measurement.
{"formula": "Na7US6", "space_group": "R3", "property": "relaxed structure and formation energy", "method": {"name": "r²SCAN", "program": "dft", "known_error": "On compounds of Pa to Cm in our tests, with or without rVV10, it missed over 50 measured formation enthalpies by 0.07 to 0.08 eV per atom and 147 volumes by 2.2% on average. Its competing phases and elements may have used any of our builds. Put on one zero, their energies agreed within 0.13 meV per atom in nine of ten, but about one magnetic run in fifty ended in another state."}, "notes": ["A learned potential took the relaxation's first steps, and DFT finished it. No distortion of lower symmetry was looked for, except any that an order of spins or orbitals brings, so the crystal may be unstable against one.", "The values with spin–orbit coupling rest on a further run, with no atom moved and the spins started along c. All the others leave it out. With Pa to Cm we haven't tested the coupling's effect on the formation energy against measurement, and it can differ much between functionals and between programs.", "The hull is built from a list of measured and predicted phases of these elements, in the same method. Most of those were relaxed by a learned potential and then loosely by DFT, which in a few left the potential's cell as it was.", "In our tests the cohesive energies of Th to Cm missed by up to 1 eV per atom.", "A label such as Na1 counts that element's sites, in the structure's order.", "The formation energy is relative to bcc Na, α-U and orthorhombic S₈.", "Our list of phases has no other structure of this formula, so none was compared.", "A partly filled 5f shell has several states in r²SCAN, and a calculation can end in one that is up to 0.1 eV per atom above the lowest, with another gap and another ranking of the magnetic orders.", "The moments on uranium are the spins alone, without the orbital moment, which opposes the spin and is usually as large or larger. The real moments on uranium, and their order, may be quite different, or they may vanish.", "Uranium has no stable isotope, so this crystal is radioactive.", "Its gap is called direct or indirect in the zone of the magnetic cell, which is twice as large as the crystal's primitive cell and folds its bands. r²SCAN puts the filled 5f levels of uranium too high and the empty ones too low, so the real gap may be much wider than r²SCAN's.", "With spin–orbit coupling a gap in r²SCAN is usually too narrow, so it needn't be nearer the real one than the gap without.", "r²SCAN can choose the wrong magnetic order, or give one to a crystal that really has none."], "structure": {"cell": {"a": 7.842, "c": 18.93}, "sites": [["Na", "3a", 0, 0, 0], ["Na", "9b", 0.0098, 0.3879, 0.4502], ["Na", "9b", 0.0163, 0.7361, 0.5697], ["U", "3a", 0, 0, 0.3423], ["S", "9b", 0.055, 0.6711, 0.0861], ["S", "9b", 0.0647, 0.3621, 0.9324]], "relaxed_in": "r²SCAN", "before_relaxation": {"source": "a calculated one from the Alexandria database", "space_group": "R3", "cell": {"a": 7.887, "c": 19.061}, "sites": [["Na", "3a", 0, 0, 0], ["Na", "9b", 0.0085, 0.3874, 0.4516], ["Na", "9b", 0.0162, 0.736, 0.571], ["U", "3a", 0, 0, 0.344], ["S", "9b", 0.0557, 0.67, 0.0871], ["S", "9b", 0.0653, 0.3629, 0.9344]]}}, "values": {"formation_energy_eV_per_atom": -1.407, "energy_above_hull_meV_per_atom": 51, "cohesive_energy_eV_per_atom": 3.6, "band_gap_eV": 1.48, "gap_is_direct": true, "least_direct_gap_eV": 1.48, "density_g_per_cm3": 2.92, "volume_Å3_per_atom": 24.0, "magnetic_order": "antiferromagnetic", "kind_of_order_is_decided_in_this_method": true, "net_moment_μB_per_formula_unit": 0.0, "formation_energy_with_spin_orbit_eV_per_atom": -1.414, "band_gap_with_spin_orbit_eV": 1.23, "dimensions_of_bonding": 3, "is_polar": true, "nearest_neighbours_Å": {"U–S": 2.64, "Na–S": 2.7}, "neighbours": {"Na1": "6 S (3 at 2.92 and 3 at 3.26 Å)", "Na2": "5 S (4 at 2.70 to 2.83 and 1 at 3.59 Å) and 4 Na at 3.34 to 3.62 Å", "Na3": "5 S (4 at 2.72 to 2.85 and 1 at 3.57 Å) and 6 Na at 3.35 to 3.70 Å", "U": "6 S (3 at 2.64 and 3 at 2.69 Å) [US₆ octahedron, angles 83 to 94°]", "S1": "1 U at 2.64 Å and 6 Na (4 at 2.70 to 2.85 and 2 at 3.26 to 3.57 Å)", "S2": "1 U at 2.69 Å and 6 Na (5 at 2.72 to 2.92 and 1 at 3.59 Å)"}, "shortest_distances_of_other_pairs_Å": {"Na–U": 3.59}, "lowest_mixture_of_other_formulas": [{"formula": "Na3US4", "space_group": "P2/c", "share_of_atoms": 0.571, "formation_energy_eV_per_atom": -1.597, "structure_is_from": "Alexandria"}, {"formula": "Na2S", "space_group": "Fm-3m", "share_of_atoms": 0.429, "formation_energy_eV_per_atom": -1.274, "structure_is_from": "the Materials Project"}], "energy_above_that_mixture_meV_per_atom": 51}, "notes_on_the_results": {"notes": ["Through its 6 S, Na1 shares faces with 6 Na, edges with 3 U, and corners with 12 Na (Na–S–Na 111 to 152°). Through their 5 S, Na2 and Na3 each share faces with 1 Na and 1 U, edges with 6 Na, and corners with 10 Na (Na–S–Na 85 to 166°) and 2 U. Through its 6 S, U shares faces with 6 Na, edges with 3 Na, and corners with 12 Na.", "The spins lie 7.8 Å or more apart and hardly couple, so they would be paramagnetic at all but the lowest temperatures."]}, "run_times": {"relaxation_and_ground_state": ["The learned potential PET-OMat, first guess at the structure, which DFT may not use (14 atoms): 6 s on 4 vCPUs (AMD EPYC).", "r²SCAN single point, 5 runs: from 16 s (14 atoms, 32 k-points, spin-polarised, light settings) to 36 s (14 atoms, 3×3×3 k-mesh, spin-polarised, light settings) on 4 vCPUs (Intel Xeon), summing to 2.0 min.", "r²SCAN single point, 5 runs (spin-polarised): from 16 s (28 atoms, 16 k-points, light settings) to 23 s (28 atoms, 64 k-points) on 16 vCPUs (Intel Xeon), summing to 91 s.", "r²SCAN relaxation (14 atoms, 3×3×3 k-mesh, spin-polarised, 6 steps): 61 s on 16 vCPUs (Intel Xeon).", "r²SCAN single point with band energies, 3 runs (28 atoms, spin-polarised): from 18 s (16 k-points, bands at 9 k-points) to 1.7 min (64 k-points, bands at 36 k-points) on 16 vCPUs (Intel Xeon), summing to 2.9 min.", "r²SCAN+SOC single point with band energies, 2 runs (28 atoms, 16 k-points): 42 s (bands at 9 k-points) and 42 s (with a search for the band edges over many further k-points) on 16 vCPUs (Intel Xeon).", "Together these used 2.0 vCPU-hours."]}}